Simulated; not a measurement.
{"formula": "Li3Zr4F19", "space_group": "P-1", "property": "Bader charges", "method": {"name": "r²SCAN, with Bader's analysis of the density", "program": "our DFT code", "known_error": "In our tests on over 100 crystals, our DFT code's and VASP's mean charges of an element differed by 0.01 e in the median, and by about 0.3 e at most, in perchlorates, where our DFT code's match a calculation with all the electrons."}, "notes": ["A Bader charge is not an oxidation state: in a salt it's usually smaller, and in an alloy it also counts how the atoms share the space.", "Our own script averages the atoms' charges, and gives any maximum of the density on a bond between two like atoms of a non-metal or metalloid to those atoms.", "The remaining notes are on the crystal's structure and ground state.", "The gap of a halide in r²SCAN is typically 25 to 35% too narrow, by our tests."], "structure": {"cell": {"a": 5.415, "b": 10.793, "c": 12.726, "alpha": 107.3, "beta": 92.37, "gamma": 103.09}, "sites": [["Li", "2i", 0.0235, 0.3408, 0.4422], ["Li", "2i", 0.0983, 1.0018, 0.2997], ["Li", "2i", 0.2156, 0.2406, 0.9881], ["Zr", "2i", 0.1668, 0.6246, 0.1294], ["Zr", "2i", 0.3617, 0.8834, 0.8665], ["Zr", "2i", 0.3987, 0.5522, 0.7091], ["Zr", "2i", 0.4365, 0.1622, 0.5539], ["F", "2i", 0.0016, 0.7753, 0.1524], ["F", "2i", 0.0867, 0.796, 0.9399], ["F", "2i", 0.1005, 0.4852, 0.7956], ["F", "2i", 0.1354, 0.4322, 0.0037], ["F", "2i", 0.1305, 0.95, 0.7882], ["F", "2i", 0.1748, 0.5069, 0.5692], ["F", "2i", 0.1577, 0.0837, 0.6274], ["F", "2i", 0.2063, 0.1816, 0.4353], ["F", "2i", 0.2333, 0.7173, 0.718], ["F", "2i", 0.2523, 0.7498, 0.4986], ["F", "2i", 0.2892, 0.3952, 0.3531], ["F", "2i", 0.3335, 0.7484, 0.2858], ["F", "2i", 0.3557, 0.0401, 0.2059], ["F", "2i", 0.3645, 0.0693, 0.9878], ["F", "2i", 0.374, 0.9818, 0.4168], ["F", "2i", 0.3572, 0.3479, 0.6285], ["F", "2i", 0.3964, 0.5174, 0.1868], ["F", "2i", 0.4548, 0.6949, 0.0599], ["F", "2i", 0.4599, 0.2817, 0.145]], "relaxed_in": "r²SCAN", "starting_structure": "a measured one from the Crystallography Open Database"}, "values": {"mean_charges_e": {"Li": 0.93, "Zr": 2.9, "F": -0.76}, "mean_basin_volumes_Å3": {"Li": 3.2, "Zr": 9.6, "F": 15.5}}, "ground_state": {"method": "r²SCAN", "program": "our DFT code", "energy_above_hull_meV_per_atom": 21, "magnetic_order": "none"}, "run_times": {"this_property": ["Our DFT code, r²SCAN single point with Bader charges (52 atoms, 80 k-points): 58 s on 16 vCPUs (AMD EPYC)."]}}